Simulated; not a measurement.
{"formula": "KUH2Cl8", "space_group": "P-1", "property": "band gap", "method": {"name": "HSE06, without phonons or spin–orbit coupling", "program": "dft", "known_error": "We have no test on such magnets, and in our tests on four magnetic dioxides of actinides HSE06 missed the measured gap by 0.3 eV on average."}, "notes": ["The least direct gap is taken within one spin.", "Spin–orbit coupling, which is left out, splits a partly filled f shell, and may change this gap markedly.", "Coordinates of k are in the reciprocal axes of the conventional cell.", "The remaining notes are on the crystal's structure and ground state.", "A partly filled 5f shell has several states in r²SCAN, and a calculation can end in one that is up to 0.1 eV per atom above the lowest, with another gap and another ranking of the magnetic orders. In our tests against measurement, r²SCAN bound uranium's fluorides and chlorides too strongly, by 0.06 to 0.24 eV per atom, and most at its highest valences.", "The ground state's moments on uranium are the spins alone, without the orbital moments that spin–orbit coupling brings. The real moments on uranium, and their order, may be quite different, or they may vanish.", "r²SCAN puts the filled 5f levels of uranium too high and the empty ones too low, so the real gap may be much wider than r²SCAN's, as it was by 1.5 to 2 eV in our tests of three dioxides.", "r²SCAN+rVV10 can choose the wrong magnetic order, or give one to a crystal that really has none."], "caution": "The crystal's structure or ground state is in some doubt; see the notes after the results.", "values": {"band_gap_eV": 3.75, "gap_type": "indirect, but nearly direct", "valence_top_at": "zone-boundary point k = (0.5, 0, 0)", "conduction_bottom_at": "zone-boundary point k = (0, 0, 0.5)", "least_direct_gap_eV": 3.77, "least_direct_gap_at": "zone-boundary point k = (0.5, 0, 0.5)", "band_gap_with_spin_orbit_eV": null}, "structure": {"cell": {"a": 6.331, "b": 7.645, "c": 7.197, "alpha": 73.13, "beta": 87.34, "gamma": 82.45}, "sites": [["K", "1a", 0, 0, 0], ["U", "1g", 0, 0.5, 0.5], ["H", "2i", 0.328, 0.3179, 0.1169], ["Cl", "2i", 0.205, 0.1813, 0.587], ["Cl", "2i", 0.1774, 0.5821, 0.1616], ["Cl", "2i", 0.2859, 0.6221, 0.6348], ["Cl", "2i", 0.4013, 0.1534, 0.1079]], "relaxed_in": "r²SCAN+rVV10", "starting_structure": "a calculated one from the Alexandria database"}, "ground_state": {"method": "r²SCAN+rVV10", "program": "dft", "energy_above_hull_meV_per_atom": 19, "band_gap_eV": 1.63, "band_gap_with_spin_orbit_eV": 1.37, "magnetic_order": "ferromagnetic", "kind_of_order_is_decided_in_this_method": false}, "notes_on_the_results": {"notes": ["Both edges belong to the majority spin.", "HSE06 with spin–orbit coupling isn't set up here for magnets. The change that the coupling makes in r²SCAN+rVV10 would leave a gap of 3.49 eV, but what it does to this partly filled shell there needn't hold in HSE06.", "The remaining notes are on the crystal's structure and ground state.", "The magnetic order is undecided, since the lowest states are too close to rank with confidence.", "The gap depends on the order: in r²SCAN+rVV10 and on the same k-points, another state, with opposed spins and no net moment, has a gap that is 0.05 eV wider."]}, "run_times": {"this_property": ["HSE06 single point with band energies, 2 runs (12 atoms, 24 k-points, bands at 4 k-points, spin-polarised): 2.2 to 3.2 min each on 16 vCPUs.", "PBEsol+U single point, 2 runs (12 atoms, 8 k-points, spin-polarised): 15 s to 1.7 min each on 4 vCPUs (Intel Xeon).", "PBEsol+U search for the lowest filling of the orbitals (12 atoms, 8 k-points, spin-polarised, light settings): 2.8 min on 4 vCPUs (Intel Xeon).", "Together these used 1.8 vCPU-hours."]}}